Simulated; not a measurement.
{"formula": "MgSiO3", "space_group": "P2_1/c", "property": "shifts of the vibrations at Γ with pressure", "method": {"name": "harmonic modes at Γ, from force constants by perturbation theory in r²SCAN, in cells with 2% less and more volume, with the shape and atoms relaxed", "program": "The DFT code, with our own scripts for the modes and their slopes", "known_error": "In our tests on 14 insulators without moments, half of 62 measured slopes, all under 10 cm⁻¹ per GPa, were met within 0.4, and nine in ten within 1.1."}, "notes": ["A Grüneisen parameter is −d ln ν/d ln V, and a slope is that times the frequency over the bulk modulus, both at zero pressure and 0 K.", "In our tests, two codes' Grüneisen parameters differed by up to 0.15 for lines above 170 cm⁻¹, and mostly by up to 0.4 for those from 90 to 150, and none under 90 was compared. For a line near 90 cm⁻¹ that pressure softens fast, they were −5.9 and −4.4.", "Polar modes are taken at their transverse frequencies.", "The cell's angles change too, so the axes' changes needn't add up to the volume's.", "The remaining notes are on the crystal's structure and ground state.", "The gap in r²SCAN is typically 20 to 30% too narrow, by our tests."], "structure": {"cell": {"a": 9.375, "b": 8.81, "c": 5.166, "beta": 103.28}, "sites": [["Mg", "4e", 0.2441, 0.0127, 0.4573], ["Mg", "4e", 0.2489, 0.6536, 0.4652], ["Si", "4e", 0.0536, 0.1629, 0.825], ["Si", "4e", 0.4567, 0.159, 0.2527], ["O", "4e", 0.1057, 0.193, 0.1543], ["O", "4e", 0.1239, 0.6604, 0.7474], ["O", "4e", 0.1344, 0.0176, 0.7447], ["O", "4e", 0.3665, 0.6604, 0.1797], ["O", "4e", 0.3769, 0.5009, 0.6979], ["O", "4e", 0.3938, 0.2185, 0.5115]], "relaxed_in": "r²SCAN", "starting_structure": "a measured one from the Crystallography Open Database"}, "values": {"highest_mode_slope_cm-1_per_GPa": 6.2, "highest_mode_gruneisen_parameter": 0.61, "least_gruneisen_parameter_of_modes_from_50_cm-1": null, "modes": [{"frequency_cm-1": 122, "symmetry": "Au", "allowed_in": "infrared", "gruneisen_parameter": 3.2, "slope_cm-1_per_GPa": 3.4, "kinetic_energy_and_motion": "O 60%, Si 25%"}, {"frequency_cm-1": 123, "symmetry": "Ag", "allowed_in": "Raman", "gruneisen_parameter": 3.7, "slope_cm-1_per_GPa": 4.0, "kinetic_energy_and_motion": "O 53%, Si 32%"}, {"frequency_cm-1": 145, "symmetry": "Ag", "allowed_in": "Raman", "gruneisen_parameter": 2.2, "slope_cm-1_per_GPa": 2.9, "kinetic_energy_and_motion": "O 69%, Si 29%"}, {"frequency_cm-1": 154, "symmetry": "Bu", "allowed_in": "infrared", "gruneisen_parameter": 2.3, "slope_cm-1_per_GPa": 3.1, "kinetic_energy_and_motion": "O 56%, Si 40%"}, {"frequency_cm-1": 158, "symmetry": "Ag", "allowed_in": "Raman", "gruneisen_parameter": 0.2, "slope_cm-1_per_GPa": 0.3, "kinetic_energy_and_motion": "O 46%, Mg 40%"}, {"frequency_cm-1": 158, "symmetry": "Bg", "allowed_in": "Raman", "gruneisen_parameter": 0.9, "slope_cm-1_per_GPa": 1.2, "kinetic_energy_and_motion": "O 50%, Si 26%, Mg 24%"}, {"frequency_cm-1": 166, "symmetry": "Bg", "allowed_in": "Raman", "gruneisen_parameter": 0.9, "slope_cm-1_per_GPa": 1.4, "kinetic_energy_and_motion": "O 37%, Si 37%, Mg 26%"}, {"frequency_cm-1": 191, "symmetry": "Bg", "allowed_in": "Raman", "gruneisen_parameter": 3.11, "slope_cm-1_per_GPa": 5.3, "kinetic_energy_and_motion": "Mg 55%, O 38%"}, {"frequency_cm-1": 196, "symmetry": "Bg", "allowed_in": "Raman", "gruneisen_parameter": 1.63, "slope_cm-1_per_GPa": 2.8, "kinetic_energy_and_motion": "O 66%, Mg 24%"}, {"frequency_cm-1": 199, "symmetry": "Ag", "allowed_in": "Raman", "gruneisen_parameter": 1.11, "slope_cm-1_per_GPa": 2.0, "kinetic_energy_and_motion": "O 64%, Si 21%, Mg 15%"}, {"frequency_cm-1": 200, "symmetry": "Au", "allowed_in": "infrared", "gruneisen_parameter": 1.78, "slope_cm-1_per_GPa": 3.2, "kinetic_energy_and_motion": "O 41%, Mg 34%, Si 25%"}, {"frequency_cm-1": 200, "symmetry": "Bu", "allowed_in": "infrared", "gruneisen_parameter": 2.46, "slope_cm-1_per_GPa": 4.4, "kinetic_energy_and_motion": "O 72%, Mg 17%"}, {"frequency_cm-1": 205, "symmetry": "Ag", "allowed_in": "Raman", "gruneisen_parameter": 1.26, "slope_cm-1_per_GPa": 2.3, "kinetic_energy_and_motion": "O 46%, Mg 32%, Si 22%"}, {"frequency_cm-1": 210, "symmetry": "Ag", "allowed_in": "Raman", "gruneisen_parameter": 1.7, "slope_cm-1_per_GPa": 3.2, "kinetic_energy_and_motion": "O 51%, Mg 34%, Si 16%"}, {"frequency_cm-1": 219, "symmetry": "Au", "allowed_in": "infrared", "gruneisen_parameter": 0.86, "slope_cm-1_per_GPa": 1.7, "kinetic_energy_and_motion": "Mg 61%, O 33%"}, {"frequency_cm-1": 221, "symmetry": "Bu", "allowed_in": "infrared", "gruneisen_parameter": 1.03, "slope_cm-1_per_GPa": 2.0, "kinetic_energy_and_motion": "Mg 57%, O 39%"}, {"frequency_cm-1": 226, "symmetry": "Au", "allowed_in": "infrared", "gruneisen_parameter": 1.67, "slope_cm-1_per_GPa": 3.4, "kinetic_energy_and_motion": "O 63%, Mg 28%"}, {"frequency_cm-1": 235, "symmetry": "Bg", "allowed_in": "Raman", "gruneisen_parameter": 1.63, "slope_cm-1_per_GPa": 3.4, "kinetic_energy_and_motion": "Mg 63%, O 25%"}, {"frequency_cm-1": 236, "symmetry": "Ag", "allowed_in": "Raman", "gruneisen_parameter": 0.56, "slope_cm-1_per_GPa": 1.2, "kinetic_energy_and_motion": "O 49%, Mg 30%, Si 21%"}, {"frequency_cm-1": 240, "symmetry": "Bu", "allowed_in": "infrared", "gruneisen_parameter": 1.55, "slope_cm-1_per_GPa": 3.3, "kinetic_energy_and_motion": "Mg 53%, O 41%"}, {"frequency_cm-1": 244, "symmetry": "Au", "allowed_in": "infrared", "gruneisen_parameter": 1.22, "slope_cm-1_per_GPa": 2.6, "kinetic_energy_and_motion": "Mg 61%, O 36%"}, {"frequency_cm-1": 245, "symmetry": "Bg", "allowed_in": "Raman", "gruneisen_parameter": 1.34, "slope_cm-1_per_GPa": 2.9, "kinetic_energy_and_motion": "Mg 58%, O 38%"}, {"frequency_cm-1": 249, "symmetry": "Ag", "allowed_in": "Raman", "gruneisen_parameter": 1.72, "slope_cm-1_per_GPa": 3.8, "kinetic_energy_and_motion": "O 52%, Mg 30%, Si 18%"}, {"frequency_cm-1": 262, "symmetry": "Bu", "allowed_in": "infrared", "gruneisen_parameter": 1.53, "slope_cm-1_per_GPa": 3.6, "kinetic_energy_and_motion": "O 65%, Si 22%"}, {"frequency_cm-1": 280, "symmetry": "Bu", "allowed_in": "infrared", "gruneisen_parameter": 1.68, "slope_cm-1_per_GPa": 4.2, "kinetic_energy_and_motion": "O 54%, Si 26%, Mg 20%"}, {"frequency_cm-1": 280, "symmetry": "Au", "allowed_in": "infrared", "gruneisen_parameter": 1.79, "slope_cm-1_per_GPa": 4.4, "kinetic_energy_and_motion": "Mg 58%, O 32%"}, {"frequency_cm-1": 280, "symmetry": "Ag", "allowed_in": "Raman", "gruneisen_parameter": 1.25, "slope_cm-1_per_GPa": 3.1, "kinetic_energy_and_motion": "O 59%, Mg 28%"}, {"frequency_cm-1": 292, "symmetry": "Bg", "allowed_in": "Raman", "gruneisen_parameter": 1.25, "slope_cm-1_per_GPa": 3.2, "kinetic_energy_and_motion": "O 71%, Si 27%"}, {"frequency_cm-1": 295, "symmetry": "Bu", "allowed_in": "infrared", "gruneisen_parameter": 1.26, "slope_cm-1_per_GPa": 3.3, "kinetic_energy_and_motion": "O 58%, Mg 27%, Si 15%"}, {"frequency_cm-1": 298, "symmetry": "Au", "allowed_in": "infrared", "gruneisen_parameter": 0.73, "slope_cm-1_per_GPa": 1.9, "kinetic_energy_and_motion": "O 58%, Mg 32%"}, {"frequency_cm-1": 303, "symmetry": "Bg", "allowed_in": "Raman", "gruneisen_parameter": 0.95, "slope_cm-1_per_GPa": 2.6, "kinetic_energy_and_motion": "O 59%, Mg 33%"}, {"frequency_cm-1": 304, "symmetry": "Bu", "allowed_in": "infrared", "gruneisen_parameter": 1.22, "slope_cm-1_per_GPa": 3.3, "kinetic_energy_and_motion": "O 47%, Mg 46%"}, {"frequency_cm-1": 306, "symmetry": "Ag", "allowed_in": "Raman", "gruneisen_parameter": 1.13, "slope_cm-1_per_GPa": 3.1, "kinetic_energy_and_motion": "Mg 61%, O 26%"}, {"frequency_cm-1": 321, "symmetry": "Au", "allowed_in": "infrared", "gruneisen_parameter": 0.7, "slope_cm-1_per_GPa": 2.0, "kinetic_energy_and_motion": "O 84%"}, {"frequency_cm-1": 327, "symmetry": "Bg", "allowed_in": "Raman", "gruneisen_parameter": 1.26, "slope_cm-1_per_GPa": 3.7, "kinetic_energy_and_motion": "O 76%, Mg 17%"}, {"frequency_cm-1": 327, "symmetry": "Bu", "allowed_in": "infrared", "gruneisen_parameter": 1.31, "slope_cm-1_per_GPa": 3.8, "kinetic_energy_and_motion": "O 66%, Mg 28%"}, {"frequency_cm-1": 327, "symmetry": "Ag", "allowed_in": "Raman", "gruneisen_parameter": 1.56, "slope_cm-1_per_GPa": 4.5, "kinetic_energy_and_motion": "Mg 57%, O 35%"}, {"frequency_cm-1": 341, "symmetry": "Bu", "allowed_in": "infrared", "gruneisen_parameter": 0.74, "slope_cm-1_per_GPa": 2.2, "kinetic_energy_and_motion": "O 61%, Mg 27%"}, {"frequency_cm-1": 341, "symmetry": "Bg", "allowed_in": "Raman", "gruneisen_parameter": 1.27, "slope_cm-1_per_GPa": 3.8, "kinetic_energy_and_motion": "Mg 62%, O 34%"}, {"frequency_cm-1": 344, "symmetry": "Bg", "allowed_in": "Raman", "gruneisen_parameter": 1.45, "slope_cm-1_per_GPa": 4.4, "kinetic_energy_and_motion": "O 51%, Mg 44%"}, {"frequency_cm-1": 346, "symmetry": "Ag", "allowed_in": "Raman", "gruneisen_parameter": 0.93, "slope_cm-1_per_GPa": 2.9, "kinetic_energy_and_motion": "O 60%, Mg 31%"}, {"frequency_cm-1": 347, "symmetry": "Au", "allowed_in": "infrared", "gruneisen_parameter": 1.61, "slope_cm-1_per_GPa": 4.9, "kinetic_energy_and_motion": "O 57%, Mg 39%"}, {"frequency_cm-1": 351, "symmetry": "Ag", "allowed_in": "Raman", "gruneisen_parameter": 2.04, "slope_cm-1_per_GPa": 6.3, "kinetic_energy_and_motion": "O 64%, Mg 32%"}, {"frequency_cm-1": 353, "symmetry": "Bu", "allowed_in": "infrared", "gruneisen_parameter": 0.59, "slope_cm-1_per_GPa": 1.8, "kinetic_energy_and_motion": "Mg 54%, O 43%"}, {"frequency_cm-1": 356, "symmetry": "Au", "allowed_in": "infrared", "gruneisen_parameter": 1.78, "slope_cm-1_per_GPa": 5.6, "kinetic_energy_and_motion": "O 52%, Mg 45%"}, {"frequency_cm-1": 363, "symmetry": "Bu", "allowed_in": "infrared", "gruneisen_parameter": 2.02, "slope_cm-1_per_GPa": 6.5, "kinetic_energy_and_motion": "O 51%, Mg 41%"}, {"frequency_cm-1": 374, "symmetry": "Ag", "allowed_in": "Raman", "gruneisen_parameter": 0.87, "slope_cm-1_per_GPa": 2.9, "kinetic_energy_and_motion": "O 89%"}, {"frequency_cm-1": 376, "symmetry": "Au", "allowed_in": "infrared", "gruneisen_parameter": 0.84, "slope_cm-1_per_GPa": 2.8, "kinetic_energy_and_motion": "O 62%, Mg 22%, Si 16%"}, {"frequency_cm-1": 376, "symmetry": "Bg", "allowed_in": "Raman", "gruneisen_parameter": 0.64, "slope_cm-1_per_GPa": 2.1, "kinetic_energy_and_motion": "O 48%, Mg 32%, Si 20%"}, {"frequency_cm-1": 390, "symmetry": "Bg", "allowed_in": "Raman", "gruneisen_parameter": 1.16, "slope_cm-1_per_GPa": 4.0, "kinetic_energy_and_motion": "O 80%"}, {"frequency_cm-1": 398, "symmetry": "Bg", "allowed_in": "Raman", "gruneisen_parameter": 0.77, "slope_cm-1_per_GPa": 2.7, "kinetic_energy_and_motion": "O 72%"}, {"frequency_cm-1": 399, "symmetry": "Au", "allowed_in": "infrared", "gruneisen_parameter": 0.5, "slope_cm-1_per_GPa": 1.8, "kinetic_energy_and_motion": "O 55%, Si 24%, Mg 21%"}, {"frequency_cm-1": 409, "symmetry": "Ag", "allowed_in": "Raman", "gruneisen_parameter": 1.2, "slope_cm-1_per_GPa": 4.4, "kinetic_energy_and_motion": "O 65%, Mg 30%"}, {"frequency_cm-1": 417, "symmetry": "Bu", "allowed_in": "infrared", "gruneisen_parameter": 0.81, "slope_cm-1_per_GPa": 3.0, "kinetic_energy_and_motion": "O 59%, Mg 34%"}, {"frequency_cm-1": 419, "symmetry": "Bg", "allowed_in": "Raman", "gruneisen_parameter": 0.46, "slope_cm-1_per_GPa": 1.7, "kinetic_energy_and_motion": "O 71%, Mg 15%"}, {"frequency_cm-1": 422, "symmetry": "Au", "allowed_in": "infrared", "gruneisen_parameter": 0.8, "slope_cm-1_per_GPa": 3.0, "kinetic_energy_and_motion": "O 82%"}, {"frequency_cm-1": 422, "symmetry": "Ag", "allowed_in": "Raman", "gruneisen_parameter": 0.95, "slope_cm-1_per_GPa": 3.5, "kinetic_energy_and_motion": "O 66%, Mg 28%"}, {"frequency_cm-1": 424, "symmetry": "Bu", "allowed_in": "infrared", "gruneisen_parameter": 0.61, "slope_cm-1_per_GPa": 2.3, "kinetic_energy_and_motion": "O 72%, Mg 17%"}, {"frequency_cm-1": 434, "symmetry": "Ag", "allowed_in": "Raman", "gruneisen_parameter": 0.73, "slope_cm-1_per_GPa": 2.8, "kinetic_energy_and_motion": "O 48%, Mg 41%"}, {"frequency_cm-1": 435, "symmetry": "Bu", "allowed_in": "infrared", "gruneisen_parameter": 0.43, "slope_cm-1_per_GPa": 1.6, "kinetic_energy_and_motion": "O 53%, Mg 27%, Si 19%"}, {"frequency_cm-1": 438, "symmetry": "Au", "allowed_in": "infrared", "gruneisen_parameter": 0.59, "slope_cm-1_per_GPa": 2.3, "kinetic_energy_and_motion": "O 61%, Mg 20%, Si 19%"}, {"frequency_cm-1": 453, "symmetry": "Bg", "allowed_in": "Raman", "gruneisen_parameter": 0.25, "slope_cm-1_per_GPa": 1.0, "kinetic_energy_and_motion": "O 70%, Si 25%"}, {"frequency_cm-1": 455, "symmetry": "Ag", "allowed_in": "Raman", "gruneisen_parameter": 0.7, "slope_cm-1_per_GPa": 2.9, "kinetic_energy_and_motion": "O 61%, Mg 30%"}, {"frequency_cm-1": 458, "symmetry": "Au", "allowed_in": "infrared", "gruneisen_parameter": 0.67, "slope_cm-1_per_GPa": 2.7, "kinetic_energy_and_motion": "O 45%, Mg 39%, Si 16%"}, {"frequency_cm-1": 461, "symmetry": "Bu", "allowed_in": "infrared", "gruneisen_parameter": 0.93, "slope_cm-1_per_GPa": 3.8, "kinetic_energy_and_motion": "O 69%, Mg 21%"}, {"frequency_cm-1": 467, "symmetry": "Bg", "allowed_in": "Raman", "gruneisen_parameter": 0.53, "slope_cm-1_per_GPa": 2.2, "kinetic_energy_and_motion": "O 64%, Mg 28%"}, {"frequency_cm-1": 471, "symmetry": "Au", "allowed_in": "infrared", "gruneisen_parameter": 0.45, "slope_cm-1_per_GPa": 1.9, "kinetic_energy_and_motion": "O 67%, Si 21%"}, {"frequency_cm-1": 479, "symmetry": "Au", "allowed_in": "infrared", "gruneisen_parameter": 0.48, "slope_cm-1_per_GPa": 2.0, "kinetic_energy_and_motion": "O 59%, Mg 24%, Si 18%"}, {"frequency_cm-1": 484, "symmetry": "Bg", "allowed_in": "Raman", "gruneisen_parameter": 0.82, "slope_cm-1_per_GPa": 3.5, "kinetic_energy_and_motion": "O 47%, Mg 35%, Si 18%"}, {"frequency_cm-1": 484, "symmetry": "Bu", "allowed_in": "infrared", "gruneisen_parameter": 0.15, "slope_cm-1_per_GPa": 0.6, "kinetic_energy_and_motion": "O 64%, Si 20%, Mg 17%"}, {"frequency_cm-1": 491, "symmetry": "Au", "allowed_in": "infrared", "gruneisen_parameter": 0.58, "slope_cm-1_per_GPa": 2.5, "kinetic_energy_and_motion": "O 79%"}, {"frequency_cm-1": 507, "symmetry": "Bu", "allowed_in": "infrared", "gruneisen_parameter": 0.54, "slope_cm-1_per_GPa": 2.4, "kinetic_energy_and_motion": "O 69%, Si 20%"}, {"frequency_cm-1": 510, "symmetry": "Au", "allowed_in": "infrared", "gruneisen_parameter": 0.5, "slope_cm-1_per_GPa": 2.3, "kinetic_energy_and_motion": "O 63%, Mg 31%"}, {"frequency_cm-1": 514, "symmetry": "Ag", "allowed_in": "Raman", "gruneisen_parameter": 0.27, "slope_cm-1_per_GPa": 1.2, "kinetic_energy_and_motion": "O 74%, Si 19%"}, {"frequency_cm-1": 522, "symmetry": "Bg", "allowed_in": "Raman", "gruneisen_parameter": 0.77, "slope_cm-1_per_GPa": 3.6, "kinetic_energy_and_motion": "O 74%, Mg 20%"}, {"frequency_cm-1": 527, "symmetry": "Ag", "allowed_in": "Raman", "gruneisen_parameter": 0.43, "slope_cm-1_per_GPa": 2.0, "kinetic_energy_and_motion": "O 70%, Si 24%"}, {"frequency_cm-1": 534, "symmetry": "Bg", "allowed_in": "Raman", "gruneisen_parameter": 0.72, "slope_cm-1_per_GPa": 3.4, "kinetic_energy_and_motion": "O 90%"}, {"frequency_cm-1": 536, "symmetry": "Bu", "allowed_in": "infrared", "gruneisen_parameter": 0.55, "slope_cm-1_per_GPa": 2.6, "kinetic_energy_and_motion": "O 64%, Si 26%"}, {"frequency_cm-1": 539, "symmetry": "Au", "allowed_in": "infrared", "gruneisen_parameter": 0.62, "slope_cm-1_per_GPa": 2.9, "kinetic_energy_and_motion": "O 89%"}, {"frequency_cm-1": 546, "symmetry": "Ag", "allowed_in": "Raman", "gruneisen_parameter": 0.32, "slope_cm-1_per_GPa": 1.5, "kinetic_energy_and_motion": "O 59%, Si 30%"}, {"frequency_cm-1": 555, "symmetry": "Ag", "allowed_in": "Raman", "gruneisen_parameter": 0.5, "slope_cm-1_per_GPa": 2.5, "kinetic_energy_and_motion": "O 59%, Si 30%"}, {"frequency_cm-1": 557, "symmetry": "Bu", "allowed_in": "infrared", "gruneisen_parameter": 0.4, "slope_cm-1_per_GPa": 2.0, "kinetic_energy_and_motion": "O 59%, Si 22%, Mg 19%"}, {"frequency_cm-1": 566, "symmetry": "Au", "allowed_in": "infrared", "gruneisen_parameter": 0.79, "slope_cm-1_per_GPa": 4.0, "kinetic_energy_and_motion": "O 76%, Si 20%"}, {"frequency_cm-1": 582, "symmetry": "Bg", "allowed_in": "Raman", "gruneisen_parameter": 0.46, "slope_cm-1_per_GPa": 2.4, "kinetic_energy_and_motion": "O 72%, Si 17%"}, {"frequency_cm-1": 594, "symmetry": "Bg", "allowed_in": "Raman", "gruneisen_parameter": 0.57, "slope_cm-1_per_GPa": 3.0, "kinetic_energy_and_motion": "O 72%, Si 20%"}, {"frequency_cm-1": 645, "symmetry": "Bu", "allowed_in": "infrared", "gruneisen_parameter": 0.64, "slope_cm-1_per_GPa": 3.7, "kinetic_energy_and_motion": "O 61%, Si 33%"}, {"frequency_cm-1": 664, "symmetry": "Ag", "allowed_in": "Raman", "gruneisen_parameter": 0.64, "slope_cm-1_per_GPa": 3.8, "kinetic_energy_and_motion": "O 57%, Si 34%"}, {"frequency_cm-1": 679, "symmetry": "Bu", "allowed_in": "infrared", "gruneisen_parameter": 0.71, "slope_cm-1_per_GPa": 4.3, "kinetic_energy_and_motion": "O 75%, Si 24%"}, {"frequency_cm-1": 686, "symmetry": "Ag", "allowed_in": "Raman", "gruneisen_parameter": 0.62, "slope_cm-1_per_GPa": 3.8, "kinetic_energy_and_motion": "O 62%, Si 31%"}, {"frequency_cm-1": 725, "symmetry": "Au", "allowed_in": "infrared", "gruneisen_parameter": 0.29, "slope_cm-1_per_GPa": 1.9, "kinetic_energy_and_motion": "Si 77%, O 22%; stretches Si–O"}, {"frequency_cm-1": 738, "symmetry": "Au", "allowed_in": "infrared", "gruneisen_parameter": 0.42, "slope_cm-1_per_GPa": 2.7, "kinetic_energy_and_motion": "Si 76%, O 23%; stretches Si–O"}, {"frequency_cm-1": 742, "symmetry": "Bg", "allowed_in": "Raman", "gruneisen_parameter": 0.27, "slope_cm-1_per_GPa": 1.8, "kinetic_energy_and_motion": "Si 74%, O 25%; stretches Si–O"}, {"frequency_cm-1": 756, "symmetry": "Bg", "allowed_in": "Raman", "gruneisen_parameter": 0.47, "slope_cm-1_per_GPa": 3.2, "kinetic_energy_and_motion": "Si 70%, O 29%; stretches Si–O"}, {"frequency_cm-1": 848, "symmetry": "Bu", "allowed_in": "infrared", "gruneisen_parameter": null, "slope_cm-1_per_GPa": null, "kinetic_energy_and_motion": "O 78%, Si 22%; stretches Si–O"}, {"frequency_cm-1": 849, "symmetry": "Ag", "allowed_in": "Raman", "gruneisen_parameter": null, "slope_cm-1_per_GPa": null, "kinetic_energy_and_motion": "O 78%, Si 22%; stretches Si–O"}, {"frequency_cm-1": 889, "symmetry": "Au", "allowed_in": "infrared", "gruneisen_parameter": 0.48, "slope_cm-1_per_GPa": 3.8, "kinetic_energy_and_motion": "O 70%, Si 30%; stretches Si–O"}, {"frequency_cm-1": 893, "symmetry": "Bg", "allowed_in": "Raman", "gruneisen_parameter": 0.77, "slope_cm-1_per_GPa": 6.1, "kinetic_energy_and_motion": "O 78%, Si 21%; stretches Si–O"}, {"frequency_cm-1": 902, "symmetry": "Au", "allowed_in": "infrared", "gruneisen_parameter": null, "slope_cm-1_per_GPa": null, "kinetic_energy_and_motion": "O 96%; stretches Si–O"}, {"frequency_cm-1": 915, "symmetry": "Au", "allowed_in": "infrared", "gruneisen_parameter": 0.74, "slope_cm-1_per_GPa": 6.0, "kinetic_energy_and_motion": "O 82%, Si 18%; stretches Si–O"}, {"frequency_cm-1": 917, "symmetry": "Bg", "allowed_in": "Raman", "gruneisen_parameter": null, "slope_cm-1_per_GPa": null, "kinetic_energy_and_motion": "O 89%; stretches Si–O"}, {"frequency_cm-1": 928, "symmetry": "Ag", "allowed_in": "Raman", "gruneisen_parameter": 0.44, "slope_cm-1_per_GPa": 3.6, "kinetic_energy_and_motion": "O 78%, Si 22%; stretches Si–O"}, {"frequency_cm-1": 929, "symmetry": "Bg", "allowed_in": "Raman", "gruneisen_parameter": null, "slope_cm-1_per_GPa": null, "kinetic_energy_and_motion": "O 75%, Si 24%; stretches Si–O"}, {"frequency_cm-1": 931, "symmetry": "Bu", "allowed_in": "infrared", "gruneisen_parameter": 0.37, "slope_cm-1_per_GPa": 3.0, "kinetic_energy_and_motion": "O 79%, Si 21%; stretches Si–O"}, {"frequency_cm-1": 935, "symmetry": "Ag", "allowed_in": "Raman", "gruneisen_parameter": 0.61, "slope_cm-1_per_GPa": 5.1, "kinetic_energy_and_motion": "O 73%, Si 26%; stretches Si–O"}, {"frequency_cm-1": 936, "symmetry": "Bu", "allowed_in": "infrared", "gruneisen_parameter": 0.69, "slope_cm-1_per_GPa": 5.7, "kinetic_energy_and_motion": "O 66%, Si 34%; stretches Si–O"}, {"frequency_cm-1": 1007, "symmetry": "Au", "allowed_in": "infrared", "gruneisen_parameter": 0.4, "slope_cm-1_per_GPa": 3.6, "kinetic_energy_and_motion": "O 81%, Si 19%; stretches Si–O"}, {"frequency_cm-1": 1008, "symmetry": "Bu", "allowed_in": "infrared", "gruneisen_parameter": 0.65, "slope_cm-1_per_GPa": 5.8, "kinetic_energy_and_motion": "O 66%, Si 33%; stretches Si–O"}, {"frequency_cm-1": 1011, "symmetry": "Ag", "allowed_in": "Raman", "gruneisen_parameter": 0.68, "slope_cm-1_per_GPa": 6.1, "kinetic_energy_and_motion": "O 64%, Si 35%; stretches Si–O"}, {"frequency_cm-1": 1021, "symmetry": "Au", "allowed_in": "infrared", "gruneisen_parameter": 0.69, "slope_cm-1_per_GPa": 6.2, "kinetic_energy_and_motion": "O 65%, Si 35%; stretches Si–O"}, {"frequency_cm-1": 1023, "symmetry": "Bg", "allowed_in": "Raman", "gruneisen_parameter": 0.53, "slope_cm-1_per_GPa": 4.8, "kinetic_energy_and_motion": "O 78%, Si 22%; stretches Si–O"}, {"frequency_cm-1": 1032, "symmetry": "Ag", "allowed_in": "Raman", "gruneisen_parameter": 0.7, "slope_cm-1_per_GPa": 6.4, "kinetic_energy_and_motion": "O 63%, Si 37%; stretches Si–O"}, {"frequency_cm-1": 1043, "symmetry": "Ag", "allowed_in": "Raman", "gruneisen_parameter": 0.65, "slope_cm-1_per_GPa": 6.0, "kinetic_energy_and_motion": "O 62%, Si 38%; stretches Si–O"}, {"frequency_cm-1": 1047, "symmetry": "Bg", "allowed_in": "Raman", "gruneisen_parameter": 0.69, "slope_cm-1_per_GPa": 6.4, "kinetic_energy_and_motion": "O 61%, Si 38%; stretches Si–O"}, {"frequency_cm-1": 1052, "symmetry": "Bu", "allowed_in": "infrared", "gruneisen_parameter": 0.66, "slope_cm-1_per_GPa": 6.2, "kinetic_energy_and_motion": "O 61%, Si 39%; stretches Si–O"}, {"frequency_cm-1": 1062, "symmetry": "Bg", "allowed_in": "Raman", "gruneisen_parameter": 0.56, "slope_cm-1_per_GPa": 5.2, "kinetic_energy_and_motion": "O 58%, Si 41%; stretches Si–O"}, {"frequency_cm-1": 1072, "symmetry": "Au", "allowed_in": "infrared", "gruneisen_parameter": 0.64, "slope_cm-1_per_GPa": 6.1, "kinetic_energy_and_motion": "O 60%, Si 40%; stretches Si–O"}, {"frequency_cm-1": 1151, "symmetry": "Bu", "allowed_in": "infrared", "gruneisen_parameter": 0.61, "slope_cm-1_per_GPa": 6.2, "kinetic_energy_and_motion": "O 57%, Si 42%; stretches Si–O"}], "bulk_modulus_GPa": 113, "percent_change_of_axes_for_1_percent_of_volume": {"a": 0.2, "b": 0.41, "c": 0.34}}, "measured": ["Measured: bulk modulus 108.5 GPa (powder, synchrotron X-ray diffraction in a multi-anvil press)."], "ground_state": {"method": "r²SCAN", "program": "dft", "energy_above_hull_meV_per_atom": 0, "magnetic_order": "none"}, "notes_on_the_results": {"notes": ["The lines at 848, 849, 902, 917 and 929 cm⁻¹ move too unevenly on the two sides to have a single slope. Squeezing and stretching give Grüneisen parameters of 0.04 and −0.36 at 848 cm⁻¹; 0.05 and −0.35 at 849 cm⁻¹; 0.18 and −0.06 at 902 cm⁻¹; 0.37 and 0.18 at 917 cm⁻¹; 0.37 and 0.17 at 929 cm⁻¹. Any other figure for such a line is the mean of the two sides', and counts as no value.", "A separate calculation of its harmonic spectrum, by frozen waves, found no imaginary mode at its own wavevectors."]}, "run_times": {"this_property": ["r²SCAN relaxation in a fixed cell, 9 runs (40 atoms, 96 k-points): from 23 s (2 steps) to 52 s (5 steps) on 16 vCPUs (AMD EPYC), summing to 6.2 min.", "r²SCAN DFPT Γ-point phonons with their ground state, 3 runs (40 atoms, 24 k-points): 94 s to 1.9 min each on 16 vCPUs (AMD EPYC), summing to 5.2 min.", "Together these used 3.1 vCPU-hours."]}}